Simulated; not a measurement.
{"material": "amorphous SiO₂/largely crystalline HfO₂ with an oxide layer of 50% Na and 50% Zr", "family": "dipole layers between amorphous silica and largely crystalline hafnia", "design": {"dopant": "Zr", "codopant": "Na", "share": 50}, "added_cations_1e14_per_cm2": {"Na": 3.63, "Zr": 3.63}, "method": "Learned potentials made this structure. NEP89 quenched the two films, and PET-MAD relaxed them, and then, with every mass set to 25 u, melted the middle of the stack at 5000 K, held it at 3200 K for 4.5 ps, cooled it to 1400 K in 9 ps and then to 100 K, and relaxed it. r²SCAN at 500 eV (PAW, Γ point, dipole correction) then relaxed it for up to 12 steps, towards 0.12 eV/Å. Atoms tagged 0 stayed where the potentials put them, and those tagged 2 moved as one body. The undoped stacks' and crystalline oxides' values were calculated beforehand in the DFT code, with the same PAW files. A threshold shift is the vacuum step of a blank, which is the same stack with a layer of HfO₂, less this stack's.", "check_against_measurements": "This method missed its check: for six elements, differences between mean shifts were 0.32 V off, where 0.25 was allowed and predicting no change gives 0.44. That supports a large change's direction, and not its size. The other quantities are unchecked. No measured shift was compared for Na. No measured shift was compared for Zr.", "limits": "There is no silicon channel, gate metal or fixed charge, and the layer was put at the interface by hand. The potentials have no explicit long-range electrostatics. PET-MAD's energies favour large dipoles more than r²SCAN's do, so it probably exaggerates differences between layers. The slab's free faces can set its gap. The melt's height is fixed by an assumed volume for each oxide, which the added thickness mostly repeats.", "note": "This is one small glass. Its step scatters from glass to glass by 0.6 to 1.2 V, depending on the layer, so only the mean of many is a prediction. A state's shares are as the DFT code divides it among the atoms, and another division would give other shares.", "zero_of_the_shifts": "The blank only adds HfO₂ to HfO₂, which should shift nothing, yet its vacuum step lies 0.26 ± 0.05 V from that of the stack with no layer, for an unknown cause. So the zero of these shifts is unsure by about that much, and those from the blank were mostly more negative than the measured ones.", "threshold_shift_of_all_cells_V": {"mean": -0.966, "standard_error": 0.083, "cells": 127, "mean_from_the_stack_with_no_layer": -0.701}, "r2SCAN": {"vacuum_step_hafnia_less_silica_eV": -1.183, "slab_gap_eV": 3.971, "highest_filled_state_shares": {"O": 0.93, "Si": 0.03, "Hf": 0.0, "Na": 0.01, "Zr": 0.02}, "lowest_empty_state_shares": {"O": 0.43, "Si": 0.01, "Hf": 0.21, "Na": 0.06, "Zr": 0.29}, "threshold_shift_V": -0.74, "largest_force_left_eV_per_angstrom": 0.101, "dopants": {"Na": {"effective_coordination_number": 3.04, "oxygen_bond_angstrom": 2.31, "share_of_its_oxygens_on_Si": 0.33, "share_of_its_oxygens_on_Hf": 0.58}, "Zr": {"effective_coordination_number": 4.82, "oxygen_bond_angstrom": 2.052, "share_of_its_oxygens_on_Si": 0.26, "share_of_its_oxygens_on_Hf": 0.68}}, "Si_O_Si_bridges": 45, "oxygens_on_one_Si": 6, "O_O_bonds": 0}, "structure_from_the_learned_potentials": {"cell_angstrom": [10.5, 10.5, 29.0], "elements": "O O O O O Si O Si O O O O Si O Si O Si O Si O O O O Si O Si Si Si O Si O O O Si O Si Si O Si Si O O Si O O Si O Si O O O O O O O Si Si O O O O Si O O O O O O Si O O Si O O O O Hf O Hf Hf Hf Hf O O O O O O O Hf O O O O O O Hf O Hf Hf O O O O O O Hf O O O O Hf O Hf O O O Hf O Hf O O O O Hf O O O O O Hf Hf Hf O O Hf Hf O O Hf O Hf Hf Hf Na O O Zr Na Zr O O Zr O O Na O O Na Zr O O", "tags": "111010001010100110011111111010010001111111010010001100111010000001000010112111222221212221211121221211112122112121212222221122122212111112112112111111111111111111", "positions_angstrom": [[4.304, 1.512, 10.714], [2.207, 7.739, 10.042], [5.746, 5.753, 11.755], [7.817, 4.798, 8.157], [10.447, 4.005, 12.225], [1.522, 1.25, 6.406], [5.402, 3.393, 7.9], [4.64, 0.647, 6.537], [2.702, 9.563, 14.93], [2.52, 8.545, 5.586], [4.095, 4.649, 9.968], [1.077, 5.396, 6.887], [4.635, 0.314, 9.674], [9.558, 6.74, 8.118], [8.636, 4.002, 7.001], [9.551, 0.896, 9.413], [1.16, 8.071, 11.245], [3.071, 0.876, 6.292], [10.462, 2.067, 8.76], [2.012, 8.546, 12.533], [0.314, 6.732, 11.696], [7.543, 6.681, 9.943], [3.969, 1.253, 13.486], [9.857, 5.416, 11.662], [10.341, 1.288, 11.866], [2.593, 5.485, 13.928], [1.918, 8.39, 14.144], [1.106, 8.886, 6.304], [8.374, 5.844, 12.32], [4.436, 5.568, 5.905], [0.708, 10.421, 5.843], [0.666, 2.885, 9.961], [4.964, 9.688, 5.904], [10.241, 6.297, 6.699], [1.336, 2.779, 5.801], [6.798, 9.708, 11.644], [4.398, 4.858, 11.554], [8.32, 10.067, 11.231], [3.782, 2.094, 12.15], [9.752, 0.129, 10.842], [3.549, 4.488, 14.763], [9.564, 5.058, 10.119], [2.011, 4.146, 6.433], [0.231, 9.328, 10.79], [1.316, 8.785, 7.93], [4.153, 4.334, 8.385], [2.201, 2.548, 12.057], [5.995, 3.208, 6.376], [0.04, 7.7, 5.921], [4.352, 5.691, 7.526], [2.762, 7.019, 14.476], [1.104, 5.044, 14.372], [7.597, 3.036, 6.27], [9.241, 5.176, 6.031], [3.177, 10.085, 9.597], [0.675, 2.676, 11.561], [7.112, 6.589, 11.499], [9.753, 3.099, 7.742], [6.796, 8.069, 12.038], [5.626, 4.54, 5.511], [3.855, 8.33, 7.825], [4.02, 8.399, 6.195], [4.667, 7.1, 5.459], [5.421, 1.825, 5.772], [1.115, 1.322, 7.951], [5.817, 9.904, 10.327], [2.792, 3.655, 7.786], [5.012, 0.698, 8.122], [2.661, 8.774, 8.847], [3.067, 4.83, 5.391], [4.7, 3.449, 12.271], [8.626, 5.834, 9.087], [5.384, 2.31, 15.992], [5.747, 3.115, 19.687], [2.256, 2.074, 23.608], [2.273, 5.692, 19.942], [4.087, 9.524, 19.453], [2.267, 8.404, 19.816], [7.506, 8.471, 23.181], [2.254, 5.885, 22.085], [0.505, 8.472, 23.183], [0.506, 3.221, 23.183], [7.506, 6.998, 21.793], [0.617, 5.79, 17.946], [0.505, 9.723, 21.598], [9.226, 3.297, 15.882], [0.506, 1.75, 21.793], [5.756, 7.326, 23.607], [0.506, 4.473, 21.6], [5.765, 6.885, 18.156], [9.253, 9.765, 23.554], [4.011, 8.07, 17.916], [3.959, 3.003, 17.908], [9.387, 8.351, 19.391], [9.254, 2.074, 23.606], [5.848, 5.8, 16.247], [4.006, 8.471, 23.184], [7.504, 1.749, 21.792], [5.807, 1.674, 18.199], [5.754, 5.885, 22.085], [7.535, 0.461, 17.918], [0.757, 3.233, 17.569], [7.483, 8.081, 17.736], [3.799, 5.527, 17.85], [2.255, 7.325, 23.609], [9.238, 0.264, 20.032], [5.754, 0.636, 22.082], [9.255, 7.324, 23.608], [5.772, 0.409, 19.892], [0.958, 8.6, 17.611], [4.003, 4.471, 21.602], [0.473, 9.662, 19.506], [7.505, 9.722, 21.597], [2.295, 7.083, 18.362], [4.003, 9.721, 21.6], [4.044, 0.452, 17.925], [2.253, 9.766, 23.557], [2.254, 0.636, 22.083], [0.505, 6.999, 21.794], [9.255, 0.636, 22.082], [5.755, 2.075, 23.608], [5.754, 4.517, 23.559], [9.521, 0.478, 15.962], [9.342, 5.592, 19.911], [7.505, 3.221, 23.183], [4.005, 1.749, 21.794], [5.545, 5.712, 19.874], [4.005, 6.998, 21.797], [7.503, 4.472, 21.6], [2.252, 4.516, 23.56], [7.592, 4.091, 19.495], [9.255, 5.886, 22.084], [7.6, 9.559, 19.41], [2.202, 3.142, 19.75], [5.513, 9.965, 15.626], [2.265, 1.716, 18.243], [3.966, 4.298, 19.543], [9.254, 4.514, 23.556], [2.297, 0.417, 19.881], [9.193, 1.934, 17.42], [5.756, 9.767, 23.556], [0.526, 4.296, 19.456], [9.086, 6.78, 18.116], [4.005, 3.221, 23.184], [7.655, 9.556, 16.011], [5.832, 8.413, 19.615], [0.419, 0.662, 18.1], [0.122, 4.652, 16.083], [5.146, 8.622, 13.853], [4.081, 0.642, 15.42], [9.352, 6.169, 16.193], [0.438, 8.579, 14.739], [0.786, 10.087, 16.136], [6.364, 10.42, 12.955], [2.141, 1.162, 16.249], [7.692, 5.431, 14.966], [3.117, 5.503, 12.361], [7.483, 5.604, 18.235], [6.909, 1.512, 14.289], [4.67, 4.249, 16.309], [7.372, 2.942, 17.775], [9.366, 3.065, 19.32]]}, "structure_after_r2SCAN": {"cell_angstrom": [10.5, 10.5, 29.0], "elements": "O O O O O Si O Si O O O O Si O Si O Si O Si O O O O Si O Si Si Si O Si O O O Si O Si Si O Si Si O O Si O O Si O Si O O O O O O O Si Si O O O O Si O O O O O O Si O O Si O O O O Hf O Hf Hf Hf Hf O O O O O O O Hf O O O O O O Hf O Hf Hf O O O O O O Hf O O O O Hf O Hf O O O Hf O Hf O O O O Hf O O O O O Hf Hf Hf O O Hf Hf O O Hf O Hf Hf Hf Na O O Zr Na Zr O O Zr O O Na O O Na Zr O O", "tags": "111010001010100110011111111010010001111111010010001100111010000001000010112111222221212221211121221211112122112121212222221122122212111112112112111111111111111111", "positions_angstrom": [[4.295, 1.552, 10.674], [2.239, 7.73, 10.032], [5.838, 5.732, 11.698], [7.817, 4.798, 8.157], [10.436, 4.008, 12.22], [1.522, 1.25, 6.406], [5.402, 3.393, 7.9], [4.64, 0.647, 6.537], [2.86, 9.749, 14.86], [2.52, 8.545, 5.586], [4.093, 4.686, 9.951], [1.077, 5.396, 6.887], [4.629, 0.328, 9.668], [9.558, 6.74, 8.118], [8.636, 4.002, 7.001], [9.557, 0.899, 9.41], [1.208, 8.092, 11.237], [3.071, 0.876, 6.292], [10.462, 2.067, 8.76], [2.076, 8.619, 12.492], [0.374, 6.746, 11.678], [7.585, 6.733, 9.937], [4.053, 1.321, 13.435], [9.897, 5.443, 11.655], [10.35, 1.282, 11.857], [2.714, 5.68, 13.876], [2.035, 8.576, 14.113], [1.106, 8.886, 6.304], [8.433, 5.927, 12.324], [4.436, 5.568, 5.905], [0.708, 10.421, 5.843], [0.662, 2.887, 9.958], [4.964, 9.688, 5.904], [10.241, 6.297, 6.699], [1.336, 2.779, 5.801], [6.822, 9.737, 11.596], [4.444, 4.92, 11.52], [8.359, 9.998, 11.172], [3.792, 2.148, 12.112], [9.777, 0.117, 10.824], [3.674, 4.698, 14.721], [9.56, 5.066, 10.125], [2.011, 4.146, 6.433], [0.28, 9.339, 10.762], [1.316, 8.785, 7.93], [4.153, 4.334, 8.385], [2.203, 2.578, 12.048], [5.995, 3.208, 6.376], [0.04, 7.7, 5.921], [4.352, 5.691, 7.526], [2.874, 7.201, 14.472], [1.209, 5.237, 14.23], [7.597, 3.036, 6.27], [9.241, 5.176, 6.031], [3.178, 10.089, 9.593], [0.674, 2.682, 11.557], [7.158, 6.639, 11.494], [9.753, 3.099, 7.742], [6.768, 8.105, 12.026], [5.626, 4.54, 5.511], [3.855, 8.33, 7.825], [4.02, 8.399, 6.195], [4.667, 7.1, 5.459], [5.421, 1.825, 5.772], [1.115, 1.322, 7.951], [5.825, 9.925, 10.293], [2.792, 3.655, 7.786], [5.012, 0.698, 8.122], [2.661, 8.774, 8.847], [3.067, 4.83, 5.391], [4.696, 3.504, 12.226], [8.626, 5.834, 9.087], [5.568, 2.539, 15.881], [5.955, 3.441, 19.588], [2.479, 2.411, 23.491], [2.495, 6.013, 19.832], [4.298, 9.827, 19.341], [2.479, 8.711, 19.713], [7.728, 8.809, 23.064], [2.477, 6.222, 21.969], [0.728, 8.81, 23.066], [0.728, 3.558, 23.066], [7.728, 7.336, 21.676], [0.839, 6.09, 17.836], [0.727, 10.06, 21.482], [9.42, 3.566, 15.826], [0.729, 2.087, 21.676], [5.979, 7.664, 23.49], [0.729, 4.81, 21.483], [5.986, 7.197, 18.039], [9.476, 10.103, 23.437], [4.225, 8.366, 17.827], [4.18, 3.283, 17.82], [9.603, 8.671, 19.281], [9.477, 2.411, 23.49], [6.044, 6.074, 16.122], [4.229, 8.808, 23.067], [7.727, 2.086, 21.676], [6.007, 1.984, 18.108], [5.977, 6.222, 21.968], [7.729, 0.752, 17.791], [1.017, 3.533, 17.476], [7.708, 8.38, 17.626], [4.008, 5.809, 17.728], [2.478, 7.662, 23.492], [9.45, 0.597, 19.902], [5.977, 0.973, 21.966], [9.478, 7.662, 23.491], [5.981, 0.731, 19.78], [1.167, 8.896, 17.518], [4.226, 4.808, 21.485], [0.687, 9.969, 19.396], [7.727, 10.059, 21.48], [2.506, 7.391, 18.256], [4.226, 10.058, 21.483], [4.253, 0.731, 17.797], [2.475, 10.104, 23.44], [2.477, 0.973, 21.967], [0.728, 7.337, 21.677], [9.478, 0.974, 21.965], [5.978, 2.413, 23.491], [5.977, 4.854, 23.442], [9.7, 0.775, 15.852], [9.565, 5.911, 19.797], [7.728, 3.558, 23.066], [4.228, 2.086, 21.677], [5.752, 6.042, 19.756], [4.228, 7.335, 21.68], [7.726, 4.809, 21.483], [2.475, 4.853, 23.443], [7.804, 4.407, 19.391], [9.478, 6.223, 21.967], [7.82, 9.867, 19.293], [2.423, 3.452, 19.65], [5.691, 10.137, 15.555], [2.464, 2.025, 18.128], [4.179, 4.61, 19.436], [9.477, 4.852, 23.44], [2.515, 0.734, 19.76], [9.363, 2.194, 17.34], [5.978, 10.104, 23.439], [0.756, 4.61, 19.352], [9.305, 7.082, 18.008], [4.228, 3.558, 23.067], [7.86, 9.807, 15.869], [6.057, 8.735, 19.493], [0.617, 0.956, 17.983], [0.319, 4.912, 16.003], [5.207, 8.774, 13.864], [4.272, 0.833, 15.389], [9.552, 6.431, 16.103], [0.562, 8.823, 14.702], [0.959, 10.38, 16.035], [6.43, 10.526, 12.87], [2.33, 1.427, 16.142], [7.899, 5.603, 14.921], [3.222, 5.666, 12.316], [7.696, 5.911, 18.132], [7.03, 1.67, 14.13], [4.886, 4.51, 16.212], [7.561, 3.244, 17.684], [9.584, 3.4, 19.188]]}, "run_times": ["melt and quench of 2 cells with the learned potential PET-MAD, 64 runs (162 atoms): 2,088 to 6,656 s each on 4 vCPUs (AMD EPYC, Intel Xeon).", "r²SCAN relaxation, 127 runs (162 atoms): 109 to 982 s each on 16 vCPUs (AMD EPYC, Intel Xeon).", "HSE06 single point, 4 runs (162 atoms): 477 to 1,001 s each on 16 vCPUs (AMD EPYC, Intel Xeon)."]}